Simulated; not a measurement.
{"formula": "BaC2O4", "space_group": "P-1", "property": "Bader charges", "method": {"name": "r²SCAN, with Bader's analysis of the density", "program": "our DFT code", "known_error": "In our tests on over 100 crystals, our DFT code's and VASP's mean charges of an element differed by 0.01 e in the median, and by about 0.3 e at most, in perchlorates, where our DFT code's match a calculation with all the electrons."}, "notes": ["A Bader charge is not an oxidation state: in a salt it's usually smaller, and in an alloy it also counts how the atoms share the space.", "Our own script averages the atoms' charges, and gives any maximum of the density on a bond between two like atoms of a non-metal or metalloid to those atoms.", "The remaining notes are on the crystal's structure and ground state.", "The gap in r²SCAN is typically 20 to 30% too narrow, by our tests."], "values": {"mean_charges_e": {"Ba": 1.71, "C": 1.74, "O": -1.3}, "mean_basin_volumes_Å3": {"Ba": 23.9, "C": 5.0, "O": 15.4}}, "structure": {"cell": {"a": 4.4, "b": 5.183, "c": 8.487, "alpha": 98.11, "beta": 92.24, "gamma": 93.36}, "sites": [["Ba", "2i", 0.1925, 0.9736, 0.2664], ["C", "2i", 0.3689, 0.4917, 0.56], ["C", "2i", 0.374, 0.3994, 0.021], ["O", "2i", 0.2312, 0.4611, 0.1443], ["O", "2i", 0.269, 0.2649, 0.5764], ["O", "2i", 0.2842, 0.7031, 0.6283], ["O", "2i", 0.3329, 0.1857, 0.9299]], "relaxed_in": "r²SCAN", "starting_structure": "a calculated one from the Open Quantum Materials Database"}, "ground_state": {"method": "r²SCAN", "program": "our DFT code", "energy_above_hull_meV_per_atom": 77, "magnetic_order": "none"}, "notes_on_the_results": {"notes": ["The remaining notes are on the crystal's structure and ground state.", "The crystal's relaxation began in space group P-1 with 28 atoms in the primitive cell, and ended within 0.03 Å of a smaller cell in that group."]}, "run_times": {"this_property": ["Our DFT code, r²SCAN single point with Bader charges (14 atoms, 210 k-points): 12 s on 16 vCPUs (AMD EPYC)."]}}